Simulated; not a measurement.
{"formula": "TlZnAsO4", "space_group": "P2_1", "property": "effective masses", "method": {"name": "r²SCAN without spin–orbit coupling or phonons, as the bare bands' conductivity masses, averaged over each edge's carriers at 300 K", "program": "The DFT code and BoltzTraP2 26.3.1", "known_error": "We have no test on bands as narrow as its holes', whose masses depend strongly on the functional, and whose real carriers often hop as small polarons, while in our tests the electrons' masses of 12 semiconductors were 8% off HSE06's."}, "notes": ["A carrier's mass is the harmonic mean over directions.", "The distance to the next band is the least at one k-point, among the states within 0.1 eV of the edge.", "Spin–orbit coupling on its heavy atoms can change the masses markedly.", "Coordinates of k are in the reciprocal axes of the conventional cell.", "The remaining notes are on the crystal's structure and ground state.", "The gap in r²SCAN is typically 20 to 30% too narrow, by our tests.", "With spin–orbit coupling a gap in r²SCAN is usually too narrow, so it needn't be nearer the real one than the gap without."], "values": {"electron_mass_mₑ": 0.86, "electron_masses_by_direction_mₑ": {"at 7° from the normal to the ab plane": 2.0, "across that direction": 0.67}, "electron_density_of_states_mass_mₑ": 1.5, "effective_density_of_conduction_states_at_300_K_per_cm3": 4.4e+19, "conduction_bottom_at": "near k = (0.27, 0, 0.01)", "distance_to_the_next_conduction_band_eV": 0.14, "hole_mass_mₑ": 4.3, "hole_masses_by_direction_mₑ": {"along b": 1.7, "at 8° from c": 12, "at 8° from the normal to the bc plane": 29}, "hole_density_of_states_mass_mₑ": 8.3, "effective_density_of_valence_states_at_300_K_per_cm3": 6e+20, "valence_top_at": "near k = (0, 0.43, 0.5)", "distance_to_the_next_valence_band_eV": 0.0}, "structure": {"cell": {"a": 8.949, "b": 5.645, "c": 8.924, "beta": 91.25}, "sites": [["Tl", "2a", 0.0023, 0, 0.3243], ["Tl", "2a", 0.4972, 0.9659, 0.1874], ["Zn", "2a", 0.172, 0.9521, 0.9268], ["Zn", "2a", 0.3218, 0.4826, 0.4012], ["As", "2a", 0.19, 0.4561, 0.0647], ["As", "2a", 0.313, 0.9817, 0.6009], ["O", "2a", 0.0209, 0.4902, 0.9776], ["O", "2a", 0.1713, 0.3922, 0.2483], ["O", "2a", 0.1799, 0.8779, 0.716], ["O", "2a", 0.2772, 0.2717, 0.5661], ["O", "2a", 0.2853, 0.2378, 0.9782], ["O", "2a", 0.2854, 0.7117, 0.0415], ["O", "2a", 0.3015, 0.8231, 0.44], ["O", "2a", 0.4821, 0.9533, 0.6875]], "relaxed_in": "r²SCAN", "starting_structure": "a calculated one from the Materials Project"}, "ground_state": {"method": "r²SCAN", "program": "dft", "energy_above_hull_meV_per_atom": 0, "magnetic_order": "none"}, "run_times": {"this_property": ["r²SCAN single point with band energies, 6 runs (28 atoms, 24 k-points): from 22 s (bands at 46 k-points) to 1.7 min (bands at 320 k-points) on 16 vCPUs (AMD EPYC), summing to 7.2 min.", "r²SCAN single point with band energies (28 atoms, 24 k-points, bands at 2 k-points): 26 s on 4 vCPUs (AMD EPYC).", "BoltzTraP2, band interpolation and Boltzmann transport (28 atoms, 6 bands, 639 irreducible k-points): 18 s on 4 vCPUs (Intel Xeon).", "Together these used 2.0 vCPU-hours."]}}